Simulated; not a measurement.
{"material": "amorphous SiO₂/largely crystalline HfO₂ with an oxide layer of 75% V and 25% Zr", "family": "dipole layers between amorphous silica and largely crystalline hafnia", "design": {"dopant": "Zr", "codopant": "V", "share": 75}, "added_cations_1e14_per_cm2": {"V": 5.44, "Zr": 1.81}, "method": "Learned potentials made this structure. NEP89 quenched the two films, and PET-MAD relaxed them, and then, with every mass set to 25 u, melted the middle of the stack at 5000 K, held it at 3200 K for 4.5 ps, cooled it to 1400 K in 9 ps and then to 100 K, and relaxed it. r²SCAN at 500 eV (PAW, Γ point, dipole correction) then relaxed it for up to 12 steps, towards 0.12 eV/Å. Atoms tagged 0 stayed where the potentials put them, and those tagged 2 moved as one body. The undoped stacks' and crystalline oxides' values were calculated beforehand in the DFT code, with the same PAW files. A threshold shift is the vacuum step of a blank, which is the same stack with a layer of HfO₂, less this stack's.", "check_against_measurements": "This method missed its check: for six elements, differences between mean shifts were 0.32 V off, where 0.25 was allowed and predicting no change gives 0.44. That supports a large change's direction, and not its size. The other quantities are unchecked. No measured shift was compared for V. No measured shift was compared for Zr.", "limits": "There is no silicon channel, gate metal or fixed charge, and the layer was put at the interface by hand. The potentials have no explicit long-range electrostatics. PET-MAD's energies favour large dipoles more than r²SCAN's do, so it probably exaggerates differences between layers. The slab's free faces can set its gap. The melt's height is fixed by an assumed volume for each oxide, which the added thickness mostly repeats.", "note": "This is one small glass. Its step scatters from glass to glass by 0.6 to 1.2 V, depending on the layer, so only the mean of many is a prediction. A state's shares are as the DFT code divides it among the atoms, and another division would give other shares.", "zero_of_the_shifts": "The blank only adds HfO₂ to HfO₂, which should shift nothing, yet its vacuum step lies 0.26 ± 0.05 V from that of the stack with no layer, for an unknown cause. So the zero of these shifts is unsure by about that much, and those from the blank were mostly more negative than the measured ones. This layer's mean shift is negative from the blank and positive from the stack with no layer, so the calculation doesn't show which way it moves a threshold.", "threshold_shift_of_all_cells_V": {"mean": -0.141, "standard_error": 0.065, "cells": 125, "mean_from_the_stack_with_no_layer": 0.126}, "r2SCAN": {"vacuum_step_hafnia_less_silica_eV": -1.155, "slab_gap_eV": 1.6, "highest_filled_state_shares": {"O": 0.93, "Si": 0.0, "Hf": 0.06, "V": 0.0, "Zr": 0.0}, "lowest_empty_state_shares": {"O": 0.23, "Si": 0.0, "Hf": 0.01, "V": 0.75, "Zr": 0.0}, "threshold_shift_V": -0.438, "largest_force_left_eV_per_angstrom": 0.119, "dopants": {"V": {"effective_coordination_number": 3.94, "oxygen_bond_angstrom": 1.741, "share_of_its_oxygens_on_Si": 0.04, "share_of_its_oxygens_on_Hf": 0.52}, "Zr": {"effective_coordination_number": 4.3, "oxygen_bond_angstrom": 2.042, "share_of_its_oxygens_on_Si": 0.09, "share_of_its_oxygens_on_Hf": 0.45}}, "Si_O_Si_bridges": 47, "oxygens_on_one_Si": 2, "O_O_bonds": 0}, "structure_from_the_learned_potentials": {"cell_angstrom": [10.5, 10.5, 30.0], "elements": "O O O Si O Si O Si O O O Si Si O Si O Si O O Si O O O Si Si O O O Si Si O Si O Si O Si O Si O Si O O Si O Si O O O O Si O O O O O O O O O O Si O Si O Si O O O O O Si O O O O O Hf O Hf Hf Hf Hf O O O O Hf O O Hf O O Hf O O Hf O O Hf O O O Hf O O O O Hf O Hf Hf O O O Hf O Hf O Hf O Hf O O Hf O O O O O O O O O O Hf Hf O Hf O Hf O O Hf O O V V O O Zr O O O O O O O O V O Zr V O O O O V O O V O", "tags": "000101100101110000010110110111000110101010011011010010101100001101010001111121112211212122222212221121112121221222111212111222212112112122122112111111111111111111111111111", "positions_angstrom": [[5.747, 2.725, 7.757], [1.735, 3.892, 5.788], [0.318, 4.396, 7.935], [6.301, 3.027, 9.25], [6.294, 5.914, 7.617], [4.896, 3.671, 11.784], [1.495, 3.881, 10.242], [0.259, 4.372, 6.308], [9.318, 0.576, 5.527], [3.845, 0.039, 18.835], [5.131, 6.697, 5.521], [9.651, 8.854, 11.255], [0.569, 4.955, 9.447], [0.704, 2.177, 12.12], [8.843, 1.992, 6.187], [10.344, 5.91, 5.904], [7.461, 5.685, 8.719], [9.013, 8.357, 6.167], [1.593, 8.544, 7.891], [6.594, 8.953, 11.3], [6.5, 4.325, 5.566], [5.563, 8.866, 10.04], [10.125, 10.111, 12.218], [5.953, 2.95, 6.168], [1.519, 7.994, 9.396], [6.387, 7.67, 12.319], [3.918, 0.04, 8.754], [9.75, 5.12, 10.406], [8.723, 6.079, 11.216], [4.219, 8.94, 9.143], [9.634, 3.344, 5.697], [9.035, 6.769, 6.369], [1.346, 0.962, 8.559], [1.741, 3.441, 11.789], [5.91, 2.529, 12.382], [6.416, 5.857, 5.988], [0.301, 8.748, 10.128], [2.049, 9.017, 6.408], [6.828, 1.728, 10.071], [10.226, 0.905, 8.59], [7.528, 6.462, 10.131], [4.352, 7.884, 7.86], [3.193, 3.701, 6.517], [1.314, 6.393, 9.39], [6.482, 6.116, 12.957], [0.735, 9.336, 5.551], [2.959, 8.398, 10.039], [5.252, 5.138, 12.423], [9.304, 1.963, 7.756], [6.911, 1.436, 11.692], [8.743, 6.346, 7.941], [9.842, 10.011, 7.863], [7.881, 5.418, 12.416], [4.4, 3.028, 5.604], [8.132, 9.119, 10.734], [3.531, 5.275, 6.998], [5.147, 3.728, 10.164], [3.344, 3.18, 12.013], [7.236, 1.981, 5.852], [2.794, 10.474, 6.516], [9.833, 9.723, 6.263], [7.792, 6.409, 5.413], [9.944, 1.189, 11.721], [8.458, 1.671, 12.208], [3.943, 6.858, 6.624], [9.823, 1.093, 10.117], [7.516, 4.09, 9.036], [9.538, 7.343, 11.858], [2.828, 7.73, 5.81], [3.059, 2.506, 7.639], [2.815, 0.906, 7.868], [6.387, 10.42, 12.021], [5.705, 0.26, 20.576], [2.19, 4.938, 17.211], [2.121, 2.741, 20.951], [3.576, 9.73, 15.284], [0.405, 5.599, 24.156], [4.917, 6.794, 16.734], [0.396, 6.193, 17.206], [0.396, 1.457, 20.429], [2.156, 8.263, 23.052], [7.404, 5.599, 24.156], [0.995, 2.311, 18.719], [7.816, 3.894, 16.232], [7.406, 6.852, 22.573], [5.599, 7.981, 20.924], [9.154, 8.262, 23.054], [5.759, 2.77, 20.851], [7.403, 4.128, 22.768], [5.651, 3.012, 23.058], [0.404, 9.378, 22.769], [9.153, 4.451, 24.584], [7.406, 0.347, 24.162], [7.402, 1.601, 22.581], [9.184, 7.981, 20.92], [0.404, 0.346, 24.163], [5.659, 9.7, 24.584], [2.154, 4.449, 24.586], [2.1, 3.988, 19.081], [6.931, 5.446, 18.523], [7.407, 9.38, 22.765], [5.588, 5.416, 20.718], [7.348, 6.485, 20.416], [3.893, 2.813, 19.022], [5.649, 1.644, 24.535], [5.158, 4.259, 16.812], [2.152, 6.892, 24.524], [0.228, 6.389, 20.501], [5.654, 6.894, 24.526], [3.903, 5.599, 24.154], [2.13, 9.253, 19.299], [3.901, 4.126, 22.766], [9.152, 9.698, 24.587], [9.156, 1.642, 24.535], [3.868, 1.425, 20.455], [8.984, 5.48, 20.686], [5.59, 9.227, 19.307], [2.152, 1.639, 24.537], [9.112, 9.135, 19.278], [5.652, 4.454, 24.58], [5.564, 4.071, 19.171], [9.595, 1.95, 17.039], [9.021, 0.145, 20.599], [2.152, 3.009, 23.061], [0.404, 6.851, 22.571], [3.904, 6.852, 22.571], [2.157, 9.697, 24.582], [7.305, 1.06, 15.984], [9.157, 6.892, 24.528], [0.321, 10.362, 18.96], [2.112, 7.98, 20.909], [0.404, 1.599, 22.579], [2.134, 5.432, 20.592], [7.337, 8.016, 19.006], [9.152, 3.011, 23.06], [3.832, 6.613, 20.468], [3.901, 1.6, 22.579], [5.657, 8.263, 23.052], [7.363, 8.552, 16.039], [3.906, 0.346, 24.162], [3.909, 9.379, 22.768], [9.162, 2.62, 20.881], [7.492, 1.493, 20.458], [0.404, 4.126, 22.769], [1.432, 4.72, 12.763], [3.963, 5.421, 16.756], [3.769, 0.112, 16.829], [6.586, 6.116, 14.559], [1.593, 7.673, 16.56], [1.765, 8.996, 15.218], [0.527, 5.485, 15.2], [1.986, 10.177, 17.237], [7.437, 10.406, 18.588], [3.967, 5.346, 18.777], [0.497, 0.196, 15.42], [8.982, 6.469, 16.782], [3.85, 8.074, 19.031], [1.68, 7.527, 13.783], [7.19, 9.984, 16.795], [0.304, 7.74, 18.881], [7.087, 6.094, 16.514], [1.749, 5.809, 14.132], [0.312, 5.077, 18.869], [7.169, 2.598, 18.56], [3.21, 5.5, 14.962], [5.464, 9.823, 17.145], [7.927, 2.45, 16.966], [9.351, 9.814, 17.109], [2.154, 0.204, 20.681], [0.123, 0.462, 17.069], [3.909, 1.612, 16.414]]}, "structure_after_r2SCAN": {"cell_angstrom": [10.5, 10.5, 30.0], "elements": "O O O Si O Si O Si O O O Si Si O Si O Si O O Si O O O Si Si O O O Si Si O Si O Si O Si O Si O Si O O Si O Si O O O O Si O O O O O O O O O O Si O Si O Si O O O O O Si O O O O O Hf O Hf Hf Hf Hf O O O O Hf O O Hf O O Hf O O Hf O O Hf O O O Hf O O O O Hf O Hf Hf O O O Hf O Hf O Hf O Hf O O Hf O O O O O O O O O O Hf Hf O Hf O Hf O O Hf O O V V O O Zr O O O O O O O O V O Zr V O O O O V O O V O", "tags": "000101100101110000010110110111000110101010011011010010101100001101010001111121112211212122222212221121112121221222111212111222212112112122122112111111111111111111111111111", "positions_angstrom": [[5.747, 2.725, 7.757], [1.735, 3.892, 5.788], [0.318, 4.396, 7.935], [6.293, 3.032, 9.238], [6.294, 5.914, 7.617], [4.803, 3.675, 11.707], [1.409, 3.787, 10.14], [0.259, 4.372, 6.308], [9.318, 0.576, 5.527], [3.114, 0.128, 18.247], [5.131, 6.697, 5.521], [9.642, 8.836, 11.26], [0.522, 4.956, 9.443], [0.655, 2.181, 12.121], [8.843, 1.992, 6.187], [10.344, 5.91, 5.904], [7.461, 5.685, 8.719], [9.013, 8.357, 6.167], [1.593, 8.544, 7.891], [6.576, 9.014, 11.231], [6.5, 4.325, 5.566], [5.599, 8.925, 9.942], [10.131, 10.086, 12.305], [5.953, 2.95, 6.168], [1.522, 7.988, 9.402], [6.303, 7.718, 12.175], [3.918, 0.04, 8.754], [9.694, 5.131, 10.402], [8.641, 6.069, 11.217], [4.217, 8.947, 9.121], [9.634, 3.344, 5.697], [9.035, 6.769, 6.369], [1.346, 0.962, 8.559], [1.658, 3.451, 11.706], [5.845, 2.565, 12.332], [6.416, 5.857, 5.988], [0.311, 8.744, 10.161], [2.049, 9.017, 6.408], [6.836, 1.743, 10.057], [10.226, 0.905, 8.59], [7.486, 6.484, 10.109], [4.352, 7.884, 7.86], [3.193, 3.701, 6.517], [1.292, 6.388, 9.416], [6.297, 6.182, 12.811], [0.735, 9.336, 5.551], [2.971, 8.388, 10.029], [5.12, 5.175, 12.244], [9.304, 1.963, 7.756], [6.862, 1.466, 11.676], [8.743, 6.346, 7.941], [9.842, 10.011, 7.863], [7.735, 5.456, 12.402], [4.4, 3.028, 5.604], [8.144, 9.188, 10.744], [3.531, 5.275, 6.998], [5.082, 3.687, 10.097], [3.251, 3.203, 11.965], [7.236, 1.981, 5.852], [2.794, 10.474, 6.516], [9.833, 9.723, 6.263], [7.792, 6.409, 5.413], [9.904, 1.187, 11.737], [8.415, 1.65, 12.206], [3.943, 6.858, 6.624], [9.827, 1.018, 10.137], [7.516, 4.09, 9.036], [9.442, 7.338, 11.856], [2.828, 7.73, 5.81], [3.059, 2.506, 7.639], [2.815, 0.906, 7.868], [6.329, 10.455, 11.982], [4.935, 0.329, 19.968], [1.531, 5.138, 16.656], [1.267, 2.839, 20.309], [2.742, 10.031, 14.641], [-0.385, 5.681, 23.559], [4.317, 6.958, 16.41], [-0.217, 6.431, 16.609], [-0.382, 1.528, 19.86], [1.366, 8.346, 22.454], [6.613, 5.682, 23.559], [0.255, 2.28, 18.006], [7.065, 4.222, 15.788], [6.615, 6.934, 21.975], [4.868, 8.088, 20.29], [8.364, 8.345, 22.457], [4.963, 2.835, 20.29], [6.612, 4.21, 22.171], [4.861, 3.094, 22.461], [-0.387, 9.461, 22.171], [8.362, 4.534, 23.986], [6.615, 0.43, 23.565], [6.612, 1.684, 21.983], [8.367, 8.072, 20.251], [-0.386, 0.429, 23.565], [4.868, 9.783, 23.986], [1.364, 4.532, 23.988], [1.338, 4.105, 18.488], [6.276, 5.45, 18.084], [6.616, 9.463, 22.168], [4.835, 5.516, 20.192], [6.618, 6.58, 19.844], [3.115, 2.915, 18.474], [4.859, 1.726, 23.937], [4.397, 4.329, 16.359], [1.362, 6.974, 23.926], [-0.523, 6.486, 19.903], [4.864, 6.977, 23.928], [3.112, 5.682, 23.557], [1.37, 9.356, 18.723], [3.11, 4.209, 22.168], [8.362, 9.781, 23.989], [8.365, 1.724, 23.937], [3.113, 1.495, 19.865], [8.256, 5.568, 20.146], [4.808, 9.312, 18.662], [1.361, 1.722, 23.939], [8.373, 9.243, 18.598], [4.861, 4.536, 23.983], [4.81, 4.148, 18.662], [8.807, 2.359, 16.55], [8.22, 0.202, 19.969], [1.362, 3.092, 22.464], [-0.387, 6.934, 21.973], [3.114, 6.934, 21.973], [1.366, 9.78, 23.984], [6.571, 1.357, 15.415], [8.366, 6.975, 23.931], [-0.416, 10.457, 18.456], [1.346, 8.068, 20.332], [-0.386, 1.682, 21.982], [1.373, 5.515, 20.014], [6.56, 8.001, 18.235], [8.362, 3.094, 22.462], [3.075, 6.718, 19.901], [3.111, 1.683, 21.981], [4.866, 8.346, 22.454], [6.77, 8.885, 15.459], [3.116, 0.429, 23.564], [3.118, 9.462, 22.17], [8.394, 2.68, 20.276], [6.71, 1.555, 19.864], [-0.386, 4.209, 22.171], [1.254, 4.834, 12.457], [3.335, 5.587, 16.302], [3.0, 0.298, 16.237], [6.14, 6.314, 14.376], [0.763, 8.015, 15.869], [0.916, 9.388, 14.546], [-0.039, 5.77, 14.608], [1.25, 10.378, 16.684], [6.633, 10.463, 18.014], [3.222, 5.437, 18.276], [-0.139, 0.802, 14.993], [8.399, 6.83, 16.369], [3.064, 8.16, 18.445], [1.236, 7.8, 13.204], [6.436, 10.284, 16.201], [-0.353, 7.879, 18.304], [6.485, 6.516, 16.316], [1.286, 6.123, 13.668], [-0.413, 5.202, 18.247], [6.367, 2.693, 18.035], [2.714, 5.843, 14.544], [4.706, 10.01, 16.476], [7.164, 2.75, 16.437], [8.666, 10.26, 16.573], [1.416, 0.297, 20.122], [-0.522, 0.91, 16.638], [3.116, 1.824, 15.915]]}, "run_times": ["melt and quench of 2 cells with the learned potential PET-MAD, 64 runs (171 atoms): 2,370 to 6,006 s each on 4 vCPUs (AMD EPYC, Intel Xeon).", "r²SCAN relaxation, 128 runs (171 atoms): 114 to 1,258 s each on 16 vCPUs (AMD EPYC, Intel Xeon).", "HSE06 single point, 3 runs (171 atoms): 1,173 to 1,382 s each on 16 vCPUs (Intel Xeon)."]}